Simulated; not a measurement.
{"formula": "Sc4CoRh", "space_group": "C2/c", "property": "magnetic moments under pressure", "method": {"name": "r²SCAN, from cells of slightly less and more volume with the shape and atoms relaxed, at 0 K", "program": "dft", "known_error": "In our tests of r²SCAN on three strongly magnetic metals, the net moment's fall with pressure was within 12% of the measured one in two of them, but three times too small in YFe₂, and in 29 crystals whose d ln m/d ln V was 1 or more, another meta-GGA found no magnetic order in half, and typically differed by a factor of two in the rest."}, "notes": ["The remaining notes are on the crystal's structure and ground state.", "r²SCAN puts the magnetic metals Cr, Fe and Co too low in energy beside many of their compounds, so one that has been made can seem unstable, most of all where that element is among its competing phases.", "r²SCAN can give a metal moments that are too large, or that the real one lacks, and can choose the wrong order."], "caution": "Some of these results are doubtful; see the notes after them.", "values": {"log_moment_slope_with_log_volume": 2.21, "hydrostatic_bulk_modulus_GPa": 76.4}, "structure": {"cell": {"a": 8.188, "b": 12.017, "c": 5.609, "beta": 121.47}, "sites": [["Sc", "8f", 0.1252, 0.1747, 0.0953], ["Sc", "8f", 0.2007, 0.4363, 0.2789], ["Co", "4e", 0, 1.0011, 0.25], ["Rh", "4e", 0, 0.6405, 0.25]], "relaxed_in": "r²SCAN", "starting_structure": "a calculated one from the Alexandria database"}, "ground_state": {"method": "r²SCAN", "program": "dft", "energy_above_hull_meV_per_atom": 51, "magnetic_order": "antiferromagnetic"}, "notes_on_the_results": {"notes": ["With 2% less and more volume (steps of 0.02 in ln V), and the shape and atoms relaxed, in the same magnetic order, the pressure changes by +1.59 and −1.47 GPa, which is a bulk modulus of 76.4 GPa. Each 1% of volume changes a by 0.38%, b by 0.36% and c by 0.40%, and the angles too.", "The integral of the spin density's size, which is 0.34 μB per atom, changes by −4.25% when squeezed and by +4.59% when stretched, so d ln m/d ln V is 2.21.", "In this method a strain lowers the structure's energy, so it is mechanically unstable, and these results are for it with its symmetry kept."]}, "run_times": {"this_property": ["r²SCAN relaxation in a fixed cell, 7 runs (24 atoms, 216 k-points, spin-polarised): from 2.0 min (1 step) to 5.5 min (4 steps) on 16 vCPUs (Intel Xeon), summing to 25 min."]}}